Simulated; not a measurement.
{"formula": "La3Pd4Si4", "space_group": "Immm", "property": "phonon-limited electrical resistivity", "method": {"name": "Harmonic phonons and their coupling to the electrons by linear response in r²SCAN, without spin–orbit coupling, and then the Boltzmann equation, whose result our own script scales to the converged plasma energy", "program": "dft", "known_error": "In our tests it gave 0.35 to 1.6 times the measured resistivities of 37 compounds, and typically 0.85 times."}, "notes": ["The mesh of phonons stands for a supercell 13 Å wide. The electrons' smearing of 0.4 eV, with which the phonons were calculated, can hide a weak charge-density wave. For the sums over the Fermi surface, the phonons and their coupling were interpolated onto a much denser mesh.", "The resistivity that is given without an axis is the inverse of the conductivity's mean over directions, the mean free path is a mean too, and the plasma energy a root mean square.", "Spin fluctuations are left out, and if they are strong here they would add to the resistivity.", "In our tests on 20 superconductors, λ in r²SCAN was typically 1.5 times the value inferred from experiment."], "caution": "Some of these results are doubtful; see the notes after them.", "values": {"resistivity_300K_microohm_cm": 69, "resistivity_by_axis_300K_microohm_cm": {"a": 55, "b": 63, "c": 100}, "resistivity_rise_300K_percent_per_K": 0.36, "resistivity_77K_microohm_cm": 12, "resistivity_of_8nm_wire_along_best_of_three_axes_300K_microohm_cm": 67, "current_weighted_mean_free_path_300K_nm": 3.0, "drude_lifetime_300K_fs": 5.8, "electronic_thermal_conductivity_by_wiedemann_franz_300K_W_per_m_K": 11, "plasma_energy_eV": 3.5, "plasma_energy_by_axis_eV": {"a": 4.0, "b": 3.7, "c": 2.8}, "root_mean_square_fermi_speed_1e6_m_per_s": 0.37, "states_of_both_spins_at_fermi_level_per_eV_per_atom": 0.71, "electron_phonon_coupling_lambda": 0.73, "transport_electron_phonon_coupling": 0.77, "phonon_energy_below_which_half_of_the_transport_coupling_lies_meV": 12, "phonon_energy_below_which_half_of_the_resistivity_at_77K_lies_meV": 11}, "measured": ["Measured: electron–phonon coupling constant 0.52 (polycrystal, by McMillan's formula, McMillan formula with mu* = 0.13)."], "structure": {"cell": {"a": 4.27, "b": 4.294, "c": 24.61}, "sites": [["La", "2a", 0, 0, 0], ["La", "4j", 0.5, 0, 0.3527], ["Pd", "4i", 0, 0, 0.2484], ["Pd", "4j", 0.5, 0, 0.0987], ["Si", "4i", 0, 0, 0.4511], ["Si", "4j", 0.5, 0, 0.1988]], "relaxed_in": "r²SCAN", "starting_structure": "a calculated one from the Materials Project"}, "ground_state": {"method": "r²SCAN", "program": "dft", "energy_above_hull_meV_per_atom": 0, "magnetic_order": "none"}, "notes_on_the_results": {"notes": ["In μΩ cm, the resistivity is 1207 times the transport coupling, λ_tr, over the square of the plasma energy in eV, times 0.96 for how fully 300 K excites the phonons, and times 0.94 for the rest: the current favours the states that scatter least, and the bands change within kT of the Fermi level. The rise with temperature and the value at 77 K are by Ziman's formula, which at 77 K lay 10 to 80% above the full Boltzmann equation in our tests.", "The mean free path is so short that a real crystal's resistivity would begin to saturate, below the value given. The wire is a square one along a, the best of three directions at right angles, whose walls scatter every electron diffusely. Wires in other directions may differ: in our two tests on cubic metals, they gave up to 7% more in NiAl, and about twice as much in ReO₃.", "The mean free path isn't scaled to the converged plasma energy, and its convergence with the mesh for the Fermi surface wasn't checked. With an eighth of the points on the mesh for the Fermi surface, the resistivity comes out within 1%, and the wire's differs by under 1%. The full mesh's density of states is within 3% of the converged one. The phonons' own mesh wasn't refined. The phonons were calculated directly at none of the wavevectors that would double the primitive cell, so an instability there could be missed."]}, "run_times": {"this_property": ["r²SCAN single point, 2 runs (11 atoms): 9 s (49 k-points) and 28 s (400 k-points) on 4 vCPUs (AMD EPYC).", "r²SCAN relaxation (11 atoms, 200 k-points, 3 steps): 10 s on 16 vCPUs (AMD EPYC).", "r²SCAN DFPT electron–phonon coupling with its ground state, Boltzmann resistivity and Eliashberg equations (11 atoms, 243 k-points, 9-point q-mesh, 4,608-point fine k- and q-mesh): 1.8 h on 60 vCPUs (Intel Xeon).", "Together these used 109 vCPU-hours."]}}